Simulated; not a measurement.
{"material": "YCu₂ on AlGaN₂(0001)", "family": "contacts to nitride semiconductors", "design": {"semiconductor": "AlGaN2", "face": "(0001)", "contact": "YCu2"}, "name": "YCu₂ on AlGaN₂(0001)", "semiconductor": "AlGaN2", "semiconductor_face": "(0001)", "contact": "YCu2", "contact_structure": "relaxed from COD 2310298", "contact_space_group": "Imma", "spin": "none, so any magnetic order is left out", "terminating_element": null, "segregated_element": null, "method": "Periodic cells of alternating semiconductor and contact, each with two interfaces and its own orientation of the contact, which takes the strain. The learned potential PET-MAD chose each cell's endings and arrangement. Our DFT code then relaxed all but the semiconductor's middle in r²SCAN (PAW, 480 eV). A barrier joins r²SCAN's Fermi level to the bulk's HSE06 band edges through the electrostatic potential in that middle, with spin–orbit coupling in the valence edge. It is the named face's, and the interface energy is the mean of that face's and the opposite one's. The interface energy is against the bulk semiconductor and the strained contact, whose strain energy is the learned potential's, at the chemical potentials given, which are in the middle of any range that is left free, and against the pure element for any added atoms. That with no reservoir has each cell at the potentials that favour it least, of those that the two crystals allow with the difference between the two mixed elements held as given. A relaxation has settled once its forces are under 0.12 eV/Å and the next step promises under 0.03 eV, or once they are under 0.35 eV/Å and two steps have gained under 0.03 eV.", "check_against_measurements": {"summary": "This method failed its comparison with measurements on such contacts. Against published electron barriers of 13 contacts on GaN and AlN, it was 1.16 eV off (root mean square), though studies of n-type and p-type layers differ by more than that among themselves. Within one study, the difference between two contacts was 1.00 eV off, which is worse than the 0.42 eV of predicting none. AlGaN₂, BN, most compounds and interface energies are unchecked. That comparison came before the search was made to favour stoichiometric faces, and a rerun of most of its cases was still worse than predicting none. The calculated gaps of GaN and AlN are 3.15 and 5.61 eV, against a measured 3.43 (Liu et al., MRS Proceedings) and 6.02 (Physical Review B 82, 075208, 2010). So these values are this method's, and aren't known to be a real contact's.", "properties": {}}, "notes": ["across this face the ordered alloy is a stack of pure planes, and each face is tried with only three of its four endings, so which parent compound's layer the contact meets, and a surplus of up to a plane, needn't be a preference", "on this polar face the barrier is rough, as the potential's slope in the semiconductor's middle is followed in a straight line to the face", "every interface is clean and at 0 K; the search lets the outer 3 to 4 Å of each crystal mix, which for a reactive metal can take up most or all of the contact, as that may be only 11 Å thick", "the search is short and can miss the lowest arrangement, and the barriers have no image lowering or band bending", "the k-mesh is shifted to leave out the zone's centre, so states at a band's very edge aren't sampled; a negative barrier means that the Fermi level lies in the band, and its size is rough", "VASP supplied the band edges' small steps from the k-mesh to the true extrema, and the spin–orbit shift", "the two mixed elements' chemical potentials differ as the energies of formation of AlN and GaN do, or as nearly as the contact allows", "in choosing the cells, any more or less N than a stoichiometric face has was priced at whichever end of the semiconductor's range of chemical potentials favours it least", "AlGaN₂ is an ordered crystal, which stands for the alloy with equal parts", "the search could add or remove outer atoms, so the element that meets the contact needn't be the one that usually ends this face"], "caution": "Some of these results are doubtful; see the notes after them.", "electron_barrier_eV": 1.4, "hole_barrier_eV": 2.78, "hse06_band_gap_eV": 4.18, "interface_energy_J_per_m2": 0.39, "interface_energy_with_no_reservoir_J_per_m2": 0.72, "values_are": "means over the cells", "cells_without_a_result": 0, "barrier_standard_error_eV": 0.36, "barrier_standard_error_is": "from these cells' scatter", "chemical_potentials_against_the_elements_eV": {"Al": -2.6, "Ga": -0.65, "N": -0.65, "Y": -0.39, "Cu": -0.19}, "cells": [{"contact_face": "(010)", "contact_strains_percent": [-0.4, -2.5], "area_angstrom2": 60.0, "formula": "Al28Cu32Ga32N63Y20", "electron_barrier_eV": 1.1, "hole_barrier_eV": 3.08, "interface_energy_J_per_m2": 0.15, "rough_electron_barrier_at_the_opposite_face_eV": 1.52, "k_mesh": [4, 4, 1], "largest_force_eV_per_angstrom": 0.116, "relaxation_settled": true, "thickest_mixed_layer_angstrom": 0.4, "contact_atoms": 52, "contact_atoms_over_3.6_angstrom_from_the_semiconductors": 38, "structure_from_the_learned_potential": {"lattice_angstrom": [[-1.573, 8.172, 0.0], [-6.291, -5.448, 0.0], [1.994, -3.049, 38.423]], "species": ["Cu", "Cu", "Cu", "Cu", "Cu", "Cu", "Cu", "Cu", "Y", "Y", "Y", "Y", "N", "N", "N", "N", "N", "N", "N", "Ga", "Ga", "Ga", "Ga", "Ga", "Ga", "Ga", "N", "N", "N", "N", "N", "N", "N", "Al", "Al", "Al", "Al", "Al", "Al", "Al", "N", "N", "N", "N", "N", "N", "N", "Ga", "Ga", "Ga", "Ga", "Ga", "Ga", "Ga", "N", "N", "N", "N", "N", "N", "N", "Al", "Al", "Al", "Al", "Al", "Al", "Al", "N", "N", "N", "N", "N", "N", "N", "Ga", "Ga", "Ga", "Ga", "Ga", "Ga", "Ga", "N", "N", "N", "N", "N", "N", "N", "Al", "Al", "Al", "Al", "Al", "Al", "Al", "N", "N", "N", "N", "N", "N", "N", "Ga", "Ga", "Ga", "Ga", "Ga", "Ga", "Ga", "Al", "Al", "Al", "N", "N", "N", "N", "N", "N", "N", "Al", "Al", "Al", "Al", "N", "Ga", "Ga", "N", "Ga", "N", "N", "Ga", "N", "N", "Y", "Y", "Y", "N", "Y", "Cu", "Cu", "Cu", "Cu", "Cu", "Cu", "Cu", "Cu", "Y", "Y", "Y", "Y", "Cu", "Cu", "Cu", "Cu", "Cu", "Cu", "Cu", "Cu", "Y", "Y", "Y", "Y", "Cu", "Cu", "Cu", "Cu", "Cu", "Cu", "Cu", "Cu", "Y", "Y", "Y", "Y"], "cartesian_positions_angstrom": [[-6.75, 0.356, -14.582], [-2.048, 7.599, -14.552], [-1.234, 3.514, -14.527], [-5.977, -3.744, -14.457], [-2.834, -1.031, -14.15], [-4.421, 0.794, -14.136], [-3.578, 3.031, -14.14], [-5.195, 4.871, -14.144], [-2.687, 5.322, -12.653], [-6.105, 2.71, -12.426], [-5.374, -1.422, -12.416], [-1.876, 1.073, -12.256], [-7.858, 2.731, -10.712], [-1.593, 2.684, -10.621], [-6.262, -0.048, -10.627], [-4.726, -2.662, -10.576], [-3.113, 0.044, -10.568], [-4.812, 2.721, -10.534], [-3.118, 5.426, -10.479], [-4.747, 4.558, -9.896], [-6.264, -3.622, -9.878], [-1.552, -0.914, -9.868], [-1.532, 4.482, -9.857], [-3.23, 1.872, -9.823], [-6.336, 1.729, -9.792], [-4.643, -0.855, -9.764], [-6.288, -3.639, -7.929], [-4.727, 4.543, -7.925], [-1.564, -0.9, -7.921], [-1.557, 4.525, -7.912], [-3.157, 1.827, -7.893], [-6.309, 1.798, -7.881], [-4.707, -0.896, -7.861], [-3.146, 5.442, -7.342], [-4.714, -2.732, -7.313], [-1.569, 2.719, -7.315], [-4.729, 2.738, -7.311], [-0.009, 0.003, -7.305], [-3.127, 0.012, -7.297], [-6.298, -0.013, -7.282], [-4.722, -2.725, -5.436], [-6.294, -0.001, -5.417], [-3.141, 0.002, -5.426], [-4.723, 2.726, -5.434], [-0.002, 0.003, -5.432], [-1.572, 2.722, -5.438], [-3.146, 5.448, -5.453], [-6.292, -3.63, -4.75], [-1.579, 4.539, -4.753], [-4.716, -0.909, -4.751], [-6.292, 1.819, -4.75], [-1.571, -0.912, -4.753], [-3.147, 1.819, -4.753], [-4.717, 4.543, -4.757], [-6.291, -3.632, -2.798], [-1.573, 4.54, -2.798], [-4.718, -0.908, -2.798], [-6.291, 1.816, -2.798], [-1.573, -0.908, -2.798], [-3.145, 1.816, -2.798], [-4.718, 4.54, -2.798], [-4.718, -2.724, -2.226], [-6.291, 0.0, -2.226], [-3.145, 0.0, -2.226], [-4.718, 2.724, -2.226], [0.0, 0.0, -2.226], [-1.573, 2.724, -2.226], [-3.145, 5.448, -2.226], [-4.718, -2.724, -0.334], [-6.291, 0.0, -0.334], [-3.145, 0.0, -0.334], [-4.718, 2.724, -0.334], [0.0, 0.0, -0.334], [-1.573, 2.724, -0.334], [-3.145, 5.448, -0.334], [-6.291, -3.632, 0.334], [-1.573, 4.54, 0.334], [-4.718, -0.908, 0.334], [-6.291, 1.816, 0.334], [-1.573, -0.908, 0.334], [-3.145, 1.816, 0.334], [-4.718, 4.54, 0.334], [-6.291, -3.632, 2.3], [-1.573, 4.54, 2.3], [-4.718, -0.908, 2.3], [-6.291, 1.816, 2.3], [-1.573, -0.908, 2.3], [-3.145, 1.816, 2.3], [-4.718, 4.54, 2.3], [-4.718, -2.724, 2.872], [-6.291, 0.0, 2.872], [-3.145, 0.0, 2.872], [-4.718, 2.724, 2.872], [0.0, 0.0, 2.872], [-1.573, 2.724, 2.872], [-3.145, 5.448, 2.872], [-4.72, -2.72, 4.847], [-6.302, 0.021, 4.782], [-3.13, 0.001, 4.764], [-4.73, 2.705, 4.785], [-0.006, -0.019, 4.781], [-1.582, 2.74, 4.764], [-3.122, 5.456, 4.763], [-6.342, -3.661, 5.374], [-1.567, 4.547, 5.448], [-4.72, -0.844, 5.378], [-6.307, 1.82, 5.467], [-1.578, -0.917, 5.452], [-3.136, 1.81, 5.413], [-4.66, 4.523, 5.36], [-4.709, -2.732, 7.426], [-6.295, -0.076, 8.033], [-0.07, 0.04, 8.031], [-6.296, -3.642, 7.378], [-4.732, -0.904, 7.384], [-3.128, 1.803, 7.357], [-4.686, 4.558, 7.352], [-6.301, 1.816, 7.53], [-1.574, 4.538, 7.411], [-1.584, -0.902, 7.414], [-4.646, 2.764, 7.903], [-1.57, 2.72, 7.968], [-3.164, -0.003, 7.986], [-3.142, 5.463, 8.032], [-4.649, 2.764, 9.766], [-1.614, 4.471, 10.578], [-6.236, 1.857, 9.907], [-1.563, 2.73, 9.806], [-1.681, -0.894, 10.594], [-3.171, 0.006, 9.834], [-3.155, 5.477, 9.899], [-3.122, 1.818, 10.499], [-6.293, -0.016, 9.988], [-7.869, 2.747, 9.986], [-4.476, 4.326, 11.373], [-0.331, 1.83, 11.459], [-4.586, -0.559, 11.514], [-4.689, -2.696, 11.874], [-1.216, 6.568, 12.47], [-3.323, 1.874, 13.04], [-2.137, 4.052, 13.144], [-1.69, 0.081, 13.28], [-3.788, 5.966, 13.603], [-4.694, -2.73, 13.824], [-5.39, 1.389, 14.15], [-7.102, 3.192, 14.366], [-6.286, -0.884, 14.312], [-1.925, 6.285, 15.662], [-1.226, 2.195, 15.34], [-4.38, 3.718, 15.344], [-3.657, -0.391, 15.434], [-6.38, -0.937, 16.887], [-7.198, 3.178, 16.91], [-5.533, 1.386, 16.788], [-4.836, -2.76, 16.367], [-1.649, -0.022, 17.646], [-2.434, 4.103, 17.628], [-4.13, 5.877, 17.525], [-3.216, 1.819, 17.535], [-5.083, 3.569, 18.875], [-4.307, -0.496, 18.895], [-1.328, 6.417, 18.993], [-0.517, 2.338, 18.856], [-3.215, 1.822, 20.248], [-4.002, 5.905, 20.286], [-2.39, 4.089, 20.322], [-1.609, 0.017, 20.324], [-4.75, -2.709, 20.967], [-5.527, 1.377, 21.003], [-7.139, 3.181, 20.996], [-6.356, -0.9, 21.013], [-1.838, 6.326, 22.434], [-1.071, 2.224, 22.34], [-4.552, 3.684, 22.374], [-3.76, -0.388, 22.382]]}, "structure_relaxed_in_r2scan": {"lattice_angstrom": [[-1.573, 8.172, 0.0], [-6.291, -5.448, 0.0], [1.942, -3.073, 38.539]], "species": ["Cu", "Cu", "Cu", "Cu", "Cu", "Cu", "Cu", "Cu", "Y", "Y", "Y", "Y", "N", "N", "N", "N", "N", "N", "N", "Ga", "Ga", "Ga", "Ga", "Ga", "Ga", "Ga", "N", "N", "N", "N", "N", "N", "N", "Al", "Al", "Al", "Al", "Al", "Al", "Al", "N", "N", "N", "N", "N", "N", "N", "Ga", "Ga", "Ga", "Ga", "Ga", "Ga", "Ga", "N", "N", "N", "N", "N", "N", "N", "Al", "Al", "Al", "Al", "Al", "Al", "Al", "N", "N", "N", "N", "N", "N", "N", "Ga", "Ga", "Ga", "Ga", "Ga", "Ga", "Ga", "N", "N", "N", "N", "N", "N", "N", "Al", "Al", "Al", "Al", "Al", "Al", "Al", "N", "N", "N", "N", "N", "N", "N", "Ga", "Ga", "Ga", "Ga", "Ga", "Ga", "Ga", "Al", "Al", "Al", "N", "N", "N", "N", "N", "N", "N", "Al", "Al", "Al", "Al", "N", "Ga", "Ga", "N", "Ga", "N", "N", "Ga", "N", "N", "Y", "Y", "Y", "N", "Y", "Cu", "Cu", "Cu", "Cu", "Cu", "Cu", "Cu", "Cu", "Y", "Y", "Y", "Y", "Cu", "Cu", "Cu", "Cu", "Cu", "Cu", "Cu", "Cu", "Y", "Y", "Y", "Y", "Cu", "Cu", "Cu", "Cu", "Cu", "Cu", "Cu", "Cu", "Y", "Y", "Y", "Y"], "cartesian_positions_angstrom": [[-6.747, 0.334, -14.551], [-2.031, 7.59, -14.496], [-1.227, 3.507, -14.496], [-5.982, -3.76, -14.412], [-2.827, -1.052, -14.154], [-4.417, 0.781, -14.129], [-3.586, 3.014, -14.132], [-5.192, 4.86, -14.148], [-2.686, 5.316, -12.669], [-6.082, 2.676, -12.444], [-5.348, -1.453, -12.443], [-1.879, 1.095, -12.293], [-7.844, 2.733, -10.661], [-1.592, 2.677, -10.575], [-6.258, -0.046, -10.591], [-4.726, -2.652, -10.538], [-3.114, 0.047, -10.546], [-4.811, 2.717, -10.504], [-3.113, 5.428, -10.476], [-4.742, 4.558, -9.913], [-6.263, -3.626, -9.879], [-1.553, -0.909, -9.886], [-1.53, 4.484, -9.866], [-3.224, 1.866, -9.828], [-6.337, 1.735, -9.794], [-4.65, -0.849, -9.774], [-6.288, -3.638, -7.9], [-4.725, 4.545, -7.907], [-1.565, -0.901, -7.904], [-1.558, 4.526, -7.892], [-3.157, 1.828, -7.873], [-6.31, 1.799, -7.862], [-4.707, -0.894, -7.847], [-3.145, 5.443, -7.348], [-4.713, -2.73, -7.322], [-1.57, 2.719, -7.321], [-4.729, 2.739, -7.32], [-0.01, 0.003, -7.309], [-3.128, 0.011, -7.306], [-6.297, -0.012, -7.289], [-4.719, -2.725, -5.423], [-6.292, -0.002, -5.405], [-3.14, 0.001, -5.415], [-4.722, 2.726, -5.423], [-0.001, 0.002, -5.418], [-1.572, 2.722, -5.423], [-3.144, 5.448, -5.438], [-6.291, -3.63, -4.759], [-1.578, 4.538, -4.761], [-4.715, -0.91, -4.76], [-6.292, 1.818, -4.758], [-1.57, -0.913, -4.761], [-3.147, 1.819, -4.762], [-4.716, 4.543, -4.766], [-6.291, -3.632, -2.798], [-1.573, 4.54, -2.798], [-4.718, -0.908, -2.798], [-6.291, 1.816, -2.798], [-1.573, -0.908, -2.798], [-3.145, 1.816, -2.798], [-4.718, 4.54, -2.798], [-4.718, -2.724, -2.226], [-6.291, 0.0, -2.226], [-3.145, 0.0, -2.226], [-4.718, 2.724, -2.226], [0.0, 0.0, -2.226], [-1.573, 2.724, -2.226], [-3.145, 5.448, -2.226], [-4.718, -2.724, -0.334], [-6.291, 0.0, -0.334], [-3.145, 0.0, -0.334], [-4.718, 2.724, -0.334], [0.0, 0.0, -0.334], [-1.573, 2.724, -0.334], [-3.145, 5.448, -0.334], [-6.291, -3.632, 0.334], [-1.573, 4.54, 0.334], [-4.718, -0.908, 0.334], [-6.291, 1.816, 0.334], [-1.573, -0.908, 0.334], [-3.145, 1.816, 0.334], [-4.718, 4.54, 0.334], [-6.291, -3.632, 2.3], [-1.573, 4.54, 2.3], [-4.718, -0.908, 2.3], [-6.291, 1.816, 2.3], [-1.573, -0.908, 2.3], [-3.145, 1.816, 2.3], [-4.718, 4.54, 2.3], [-4.718, -2.724, 2.872], [-6.291, 0.0, 2.872], [-3.145, 0.0, 2.872], [-4.718, 2.724, 2.872], [0.0, 0.0, 2.872], [-1.573, 2.724, 2.872], [-3.145, 5.448, 2.872], [-4.72, -2.72, 4.799], [-6.298, 0.01, 4.764], [-3.136, -0.003, 4.76], [-4.723, 2.712, 4.766], [-0.004, -0.012, 4.763], [-1.576, 2.734, 4.76], [-3.128, 5.453, 4.758], [-6.322, -3.655, 5.396], [-1.566, 4.546, 5.46], [-4.723, -0.865, 5.404], [-6.302, 1.814, 5.462], [-1.572, -0.914, 5.461], [-3.138, 1.811, 5.431], [-4.68, 4.529, 5.383], [-4.712, -2.727, 7.574], [-6.301, -0.016, 8.069], [-0.016, 0.004, 8.052], [-6.287, -3.644, 7.381], [-4.734, -0.904, 7.395], [-3.132, 1.808, 7.366], [-4.7, 4.554, 7.358], [-6.295, 1.813, 7.431], [-1.57, 4.543, 7.41], [-1.576, -0.9, 7.41], [-4.689, 2.734, 7.942], [-1.57, 2.723, 7.994], [-3.151, 0.001, 8.014], [-3.14, 5.461, 8.041], [-4.667, 2.756, 9.772], [-1.593, 4.472, 10.587], [-6.207, 1.883, 10.318], [-1.556, 2.722, 9.826], [-1.65, -0.905, 10.599], [-3.164, -0.004, 9.855], [-3.163, 5.464, 9.895], [-3.129, 1.819, 10.532], [-6.294, -0.009, 9.973], [-7.859, 2.741, 9.944], [-4.476, 4.322, 11.375], [-0.32, 1.756, 11.447], [-4.626, -0.559, 11.515], [-4.705, -2.705, 11.771], [-1.298, 6.469, 12.66], [-3.35, 1.822, 13.064], [-2.157, 3.967, 13.196], [-1.725, 0.025, 13.326], [-3.88, 5.924, 13.697], [-4.758, -2.766, 13.764], [-5.404, 1.331, 14.175], [-7.134, 3.162, 14.406], [-6.33, -0.942, 14.411], [-2.007, 6.239, 15.791], [-1.283, 2.121, 15.365], [-4.442, 3.659, 15.373], [-3.72, -0.448, 15.514], [-6.443, -1.005, 16.95], [-7.266, 3.131, 16.949], [-5.616, 1.331, 16.836], [-4.918, -2.821, 16.405], [-1.723, -0.086, 17.719], [-2.52, 4.037, 17.655], [-4.196, 5.816, 17.595], [-3.274, 1.761, 17.563], [-5.154, 3.496, 18.91], [-4.371, -0.527, 18.96], [-1.39, 6.338, 19.086], [-0.604, 2.277, 18.897], [-3.264, 1.78, 20.303], [-4.055, 5.858, 20.323], [-2.467, 4.031, 20.372], [-1.685, -0.038, 20.378], [-4.815, -2.758, 21.0], [-5.586, 1.334, 21.085], [-7.193, 3.134, 21.046], [-6.411, -0.943, 21.08], [-1.903, 6.274, 22.528], [-1.122, 2.184, 22.392], [-4.597, 3.647, 22.429], [-3.805, -0.43, 22.45]]}}, {"contact_face": "(011)", "contact_strains_percent": [4.6, -3.7], "area_angstrom2": 42.8, "formula": "Al20Cu23Ga23N45Y15", "electron_barrier_eV": 0.56, "hole_barrier_eV": 3.62, "interface_energy_J_per_m2": 0.26, "rough_electron_barrier_at_the_opposite_face_eV": 1.16, "k_mesh": [6, 4, 1], "largest_force_eV_per_angstrom": 0.062, "relaxation_settled": true, "thickest_mixed_layer_angstrom": 0.0, "contact_atoms": 38, "contact_atoms_over_3.6_angstrom_from_the_semiconductors": 28, "structure_from_the_learned_potential": {"lattice_angstrom": [[0.0, 5.448, 0.0], [-7.864, -2.724, 0.0], [-1.061, -2.651, 39.325]], "species": ["Y", "Cu", "Y", "Cu", "Cu", "Cu", "Cu", "Cu", "Cu", "Y", "Y", "Y", "N", "N", "N", "N", "N", "Ga", "Ga", "Ga", "Ga", "Ga", "N", "N", "N", "N", "N", "Al", "Al", "Al", "Al", "Al", "N", "N", "N", "N", "N", "Ga", "Ga", "Ga", "Ga", "Ga", "N", "N", "N", "N", "N", "Al", "Al", "Al", "Al", "Al", "N", "N", "N", "N", "N", "Ga", "Ga", "Ga", "Ga", "Ga", "N", "N", "N", "N", "N", "Al", "Al", "Al", "Al", "Al", "N", "N", "N", "N", "N", "Ga", "Ga", "Ga", "Ga", "Ga", "Al", "N", "N", "N", "N", "N", "Al", "Al", "Al", "Al", "N", "Ga", "N", "N", "Ga", "N", "Ga", "N", "Y", "Y", "Y", "Cu", "Y", "Cu", "Cu", "Cu", "Cu", "Cu", "Cu", "Cu", "Y", "Y", "Y", "Y", "Cu", "Cu", "Cu", "Cu", "Cu", "Cu", "Cu", "Cu", "Y", "Y"], "cartesian_positions_angstrom": [[-0.466, 4.431, -15.939], [-5.706, 3.074, -15.955], [-4.248, 0.21, -15.826], [-1.607, 1.72, -15.55], [-6.963, -0.506, -14.916], [-3.667, 2.876, -14.774], [-5.846, 1.584, -14.047], [-2.325, 4.527, -13.856], [-0.32, 0.635, -13.709], [-5.42, -1.464, -12.548], [-2.809, 1.417, -12.444], [-0.064, 3.712, -12.201], [-6.311, -0.051, -10.684], [-1.587, 2.691, -10.652], [-4.674, 2.786, -10.616], [-7.852, 2.618, -10.574], [-3.174, 0.103, -10.53], [-0.011, 1.716, -9.906], [-6.214, 1.799, -9.886], [-1.644, 4.553, -9.865], [-4.696, -0.848, -9.81], [-3.168, 1.898, -9.73], [-0.002, 1.806, -7.949], [-6.271, 1.805, -7.935], [-1.586, 4.532, -7.92], [-4.722, -0.902, -7.891], [-3.145, 1.834, -7.842], [-7.861, 2.714, -7.342], [-6.303, -0.002, -7.319], [-1.553, 2.727, -7.299], [-3.143, -0.002, -7.288], [-4.732, 2.73, -7.281], [-6.297, 0.0, -5.444], [-3.146, -0.001, -5.424], [-4.726, 2.727, -5.419], [0.0, -0.002, -5.459], [-1.566, 2.725, -5.431], [-7.862, -0.914, -4.752], [-4.724, -0.902, -4.746], [-6.298, 1.814, -4.751], [-1.568, 4.542, -4.75], [-3.144, 1.82, -4.749], [-7.864, -0.908, -2.798], [-4.718, -0.908, -2.798], [-6.291, 1.816, -2.798], [-1.573, 4.54, -2.798], [-3.145, 1.816, -2.798], [-6.291, 0.0, -2.226], [-3.145, 0.0, -2.226], [-4.718, 2.724, -2.226], [0.0, 0.0, -2.226], [-1.573, 2.724, -2.226], [-6.291, 0.0, -0.334], [-3.145, 0.0, -0.334], [-4.718, 2.724, -0.334], [0.0, 0.0, -0.334], [-1.573, 2.724, -0.334], [-7.864, -0.908, 0.334], [-4.718, -0.908, 0.334], [-6.291, 1.816, 0.334], [-1.573, 4.54, 0.334], [-3.145, 1.816, 0.334], [-7.864, -0.908, 2.3], [-4.718, -0.908, 2.3], [-6.291, 1.816, 2.3], [-1.573, 4.54, 2.3], [-3.145, 1.816, 2.3], [-6.291, 0.0, 2.872], [-3.145, 0.0, 2.872], [-4.718, 2.724, 2.872], [0.0, 0.0, 2.872], [-1.573, 2.724, 2.872], [-6.304, -0.005, 4.765], [-3.127, -0.005, 4.76], [-4.714, 2.725, 4.871], [-0.029, -0.001, 4.774], [-1.563, 2.736, 4.765], [-7.876, -0.914, 5.428], [-4.709, -0.839, 5.388], [-6.35, 1.8, 5.376], [-1.584, 4.526, 5.473], [-3.078, 1.786, 5.401], [-4.701, 2.729, 7.401], [-0.023, 1.817, 7.372], [-4.707, -0.885, 7.386], [-1.59, 4.528, 7.441], [-6.301, 1.811, 7.409], [-3.13, 1.794, 7.402], [-6.314, -0.042, 7.945], [-0.035, 0.027, 7.972], [-1.582, 2.711, 8.051], [-3.141, 0.0, 8.096], [-6.339, 0.017, 9.79], [-6.221, 1.833, 10.191], [-7.735, -2.635, 9.836], [-1.59, 2.632, 9.918], [-2.97, 1.708, 10.962], [-3.122, 0.017, 9.954], [-7.82, -0.894, 10.736], [-4.808, 2.461, 11.195], [-1.426, 4.487, 11.058], [-4.775, -0.69, 11.188], [-5.501, 2.384, 13.42], [-6.914, -0.334, 13.2], [-1.612, 1.358, 13.729], [-2.851, 3.876, 13.687], [-0.475, 4.128, 14.186], [-4.697, -0.24, 14.348], [0.402, 0.632, 15.513], [-3.668, 1.86, 15.576], [-1.352, 2.067, 16.515], [-5.208, -1.93, 16.394], [-6.501, 0.66, 16.366], [-2.472, -0.723, 16.422], [-7.464, -1.966, 18.491], [-3.619, 2.121, 18.53], [-4.755, -0.697, 18.537], [-0.826, 3.367, 18.582], [-6.385, 0.859, 19.405], [-2.469, -0.495, 19.393], [-5.491, 2.932, 20.559], [-1.558, 1.62, 20.453], [-7.127, -0.89, 21.314], [-3.175, 3.17, 21.383], [-4.379, 0.269, 21.441], [-0.472, 4.474, 21.388]]}, "structure_relaxed_in_r2scan": {"lattice_angstrom": [[0.0, 5.448, 0.0], [-7.864, -2.724, 0.0], [-1.115, -2.701, 39.349]], "species": ["Y", "Cu", "Y", "Cu", "Cu", "Cu", "Cu", "Cu", "Cu", "Y", "Y", "Y", "N", "N", "N", "N", "N", "Ga", "Ga", "Ga", "Ga", "Ga", "N", "N", "N", "N", "N", "Al", "Al", "Al", "Al", "Al", "N", "N", "N", "N", "N", "Ga", "Ga", "Ga", "Ga", "Ga", "N", "N", "N", "N", "N", "Al", "Al", "Al", "Al", "Al", "N", "N", "N", "N", "N", "Ga", "Ga", "Ga", "Ga", "Ga", "N", "N", "N", "N", "N", "Al", "Al", "Al", "Al", "Al", "N", "N", "N", "N", "N", "Ga", "Ga", "Ga", "Ga", "Ga", "Al", "N", "N", "N", "N", "N", "Al", "Al", "Al", "Al", "N", "Ga", "N", "N", "Ga", "N", "Ga", "N", "Y", "Y", "Y", "Cu", "Y", "Cu", "Cu", "Cu", "Cu", "Cu", "Cu", "Cu", "Y", "Y", "Y", "Y", "Cu", "Cu", "Cu", "Cu", "Cu", "Cu", "Cu", "Cu", "Y", "Y"], "cartesian_positions_angstrom": [[-0.431, 4.436, -15.916], [-5.676, 3.042, -15.944], [-4.232, 0.199, -15.847], [-1.598, 1.703, -15.58], [-6.952, -0.527, -14.909], [-3.626, 2.867, -14.793], [-5.804, 1.536, -14.03], [-2.344, 4.533, -13.849], [-0.343, 0.658, -13.696], [-5.406, -1.455, -12.612], [-2.841, 1.417, -12.483], [-0.063, 3.707, -12.223], [-6.313, -0.05, -10.642], [-1.581, 2.697, -10.61], [-4.678, 2.784, -10.589], [-7.854, 2.618, -10.514], [-3.172, 0.104, -10.497], [-0.01, 1.722, -9.91], [-6.214, 1.798, -9.895], [-1.644, 4.551, -9.871], [-4.7, -0.855, -9.832], [-3.162, 1.893, -9.745], [-0.003, 1.808, -7.918], [-6.27, 1.805, -7.908], [-1.588, 4.532, -7.892], [-4.724, -0.903, -7.876], [-3.145, 1.836, -7.828], [-7.861, 2.713, -7.357], [-6.301, -0.002, -7.328], [-1.555, 2.728, -7.308], [-3.146, -0.0, -7.305], [-4.73, 2.732, -7.295], [-6.295, -0.001, -5.428], [-3.146, 0.0, -5.413], [-4.724, 2.728, -5.407], [0.001, -0.003, -5.444], [-1.566, 2.724, -5.415], [-7.861, -0.916, -4.764], [-4.722, -0.903, -4.758], [-6.298, 1.814, -4.763], [-1.568, 4.542, -4.764], [-3.144, 1.819, -4.761], [-7.864, -0.908, -2.798], [-4.718, -0.908, -2.798], [-6.291, 1.816, -2.798], [-1.573, 4.54, -2.798], [-3.145, 1.816, -2.798], [-6.291, 0.0, -2.226], [-3.145, 0.0, -2.226], [-4.718, 2.724, -2.226], [0.0, 0.0, -2.226], [-1.573, 2.724, -2.226], [-6.291, 0.0, -0.334], [-3.145, 0.0, -0.334], [-4.718, 2.724, -0.334], [0.0, 0.0, -0.334], [-1.573, 2.724, -0.334], [-7.864, -0.908, 0.334], [-4.718, -0.908, 0.334], [-6.291, 1.816, 0.334], [-1.573, 4.54, 0.334], [-3.145, 1.816, 0.334], [-7.864, -0.908, 2.3], [-4.718, -0.908, 2.3], [-6.291, 1.816, 2.3], [-1.573, 4.54, 2.3], [-3.145, 1.816, 2.3], [-6.291, 0.0, 2.872], [-3.145, 0.0, 2.872], [-4.718, 2.724, 2.872], [0.0, 0.0, 2.872], [-1.573, 2.724, 2.872], [-6.295, -0.002, 4.761], [-3.135, 0.001, 4.76], [-4.714, 2.726, 4.802], [-0.016, 0.0, 4.762], [-1.571, 2.733, 4.758], [-7.877, -0.908, 5.436], [-4.71, -0.871, 5.413], [-6.323, 1.811, 5.399], [-1.578, 4.534, 5.473], [-3.107, 1.801, 5.424], [-4.707, 2.73, 7.607], [-0.022, 1.825, 7.363], [-4.71, -0.894, 7.396], [-1.583, 4.542, 7.418], [-6.295, 1.819, 7.388], [-3.14, 1.811, 7.406], [-6.321, -0.028, 7.973], [-0.028, 0.035, 7.994], [-1.571, 2.729, 8.068], [-3.131, 0.008, 8.109], [-6.353, 0.026, 9.795], [-6.271, 1.823, 10.308], [-7.743, -2.623, 9.833], [-1.57, 2.667, 9.909], [-2.924, 1.734, 11.011], [-3.119, 0.035, 9.938], [-7.829, -0.892, 10.777], [-4.775, 2.515, 11.12], [-1.432, 4.519, 11.077], [-4.765, -0.641, 11.188], [-5.431, 2.421, 13.41], [-6.885, -0.279, 13.188], [-1.612, 1.418, 13.751], [-2.817, 3.939, 13.677], [-0.429, 4.194, 14.118], [-4.658, -0.2, 14.325], [0.405, 0.597, 15.531], [-3.657, 1.828, 15.627], [-1.336, 2.016, 16.562], [-5.211, -1.961, 16.383], [-6.492, 0.642, 16.334], [-2.443, -0.772, 16.41], [-7.444, -1.988, 18.521], [-3.588, 2.095, 18.545], [-4.722, -0.713, 18.503], [-0.792, 3.335, 18.596], [-6.353, 0.827, 19.386], [-2.435, -0.534, 19.379], [-5.492, 2.882, 20.573], [-1.571, 1.554, 20.508], [-7.137, -0.958, 21.355], [-3.182, 3.096, 21.427], [-4.374, 0.211, 21.435], [-0.452, 4.419, 21.419]]}}, {"contact_face": "(121)", "contact_strains_percent": [3.6, -2.1], "area_angstrom2": 42.8, "formula": "Al20Cu20Ga25N45Y13", "electron_barrier_eV": 2.22, "hole_barrier_eV": 1.96, "interface_energy_J_per_m2": 0.54, "rough_electron_barrier_at_the_opposite_face_eV": 0.79, "k_mesh": [6, 4, 1], "largest_force_eV_per_angstrom": 0.049, "relaxation_settled": true, "thickest_mixed_layer_angstrom": 1.9, "contact_atoms": 33, "contact_atoms_over_3.6_angstrom_from_the_semiconductors": 21, "structure_from_the_learned_potential": {"lattice_angstrom": [[0.0, 5.448, 0.0], [-7.864, -2.724, 0.0], [1.103, 3.56, 38.137]], "species": ["Cu", "Y", "Cu", "Y", "Cu", "Cu", "Cu", "Cu", "Y", "Y", "Y", "N", "N", "N", "N", "N", "Ga", "Ga", "Ga", "Ga", "Ga", "N", "N", "N", "N", "N", "Al", "Al", "Al", "Al", "Al", "N", "N", "N", "N", "N", "Ga", "Ga", "Ga", "Ga", "Ga", "N", "N", "N", "N", "N", "Al", "Al", "Al", "Al", "Al", "N", "N", "N", "N", "N", "Ga", "Ga", "Ga", "Ga", "Ga", "N", "N", "N", "N", "N", "Al", "Al", "Al", "Al", "Al", "N", "N", "N", "N", "N", "Ga", "Ga", "Ga", "Ga", "Ga", "Al", "N", "N", "N", "N", "N", "Al", "Al", "Al", "Al", "Ga", "N", "N", "N", "N", "Ga", "Ga", "Ga", "N", "Y", "Y", "Cu", "Cu", "Ga", "Cu", "Cu", "Y", "Cu", "Y", "Cu", "Cu", "Cu", "Y", "Y", "Cu", "Cu", "Cu", "Cu", "Y", "Y", "Cu", "Cu"], "cartesian_positions_angstrom": [[-2.864, 0.445, -16.321], [-5.499, 2.272, -15.562], [-6.846, -0.435, -15.461], [-1.972, 3.197, -15.502], [-0.565, 0.327, -15.332], [-4.481, -0.612, -14.669], [-2.608, 0.843, -13.952], [0.27, 4.011, -13.864], [0.068, 1.209, -12.619], [-5.026, 0.958, -12.267], [-2.795, 3.703, -12.243], [-4.666, 2.663, -10.698], [-1.561, 2.746, -10.572], [-7.869, -2.618, -10.539], [-3.202, -0.076, -10.633], [-6.295, -0.002, -10.61], [-3.102, 1.742, -9.866], [-1.521, 4.596, -9.828], [-4.761, -0.986, -9.852], [-7.865, -0.825, -9.774], [-6.343, 1.862, -9.862], [-3.143, 1.801, -7.929], [-4.726, -0.929, -7.923], [-1.57, 4.548, -7.902], [0.002, 1.836, -7.865], [-6.29, 1.82, -7.926], [-3.152, -0.009, -7.313], [-1.583, 2.729, -7.299], [-4.715, 2.711, -7.314], [-6.281, 0.006, -7.3], [0.004, 0.008, -7.297], [-6.287, 0.004, -5.434], [-3.15, -0.001, -5.443], [-4.718, 2.722, -5.444], [0.001, 0.0, -5.432], [-1.58, 2.726, -5.432], [-7.864, -0.904, -4.75], [-4.718, -0.91, -4.749], [-6.289, 1.818, -4.746], [-1.576, 4.542, -4.748], [-3.148, 1.814, -4.748], [-7.864, -0.908, -2.798], [-4.718, -0.908, -2.798], [-6.291, 1.816, -2.798], [-1.573, 4.54, -2.798], [-3.145, 1.816, -2.798], [-6.291, 0.0, -2.226], [-3.145, 0.0, -2.226], [-4.718, 2.724, -2.226], [0.0, 0.0, -2.226], [-1.573, 2.724, -2.226], [-6.291, 0.0, -0.334], [-3.145, 0.0, -0.334], [-4.718, 2.724, -0.334], [0.0, 0.0, -0.334], [-1.573, 2.724, -0.334], [-7.864, -0.908, 0.334], [-4.718, -0.908, 0.334], [-6.291, 1.816, 0.334], [-1.573, 4.54, 0.334], [-3.145, 1.816, 0.334], [-7.864, -0.908, 2.3], [-4.718, -0.908, 2.3], [-6.291, 1.816, 2.3], [-1.573, 4.54, 2.3], [-3.145, 1.816, 2.3], [-6.291, 0.0, 2.872], [-3.145, 0.0, 2.872], [-4.718, 2.724, 2.872], [0.0, 0.0, 2.872], [-1.573, 2.724, 2.872], [-6.296, -0.001, 4.83], [-3.13, 0.003, 4.776], [-4.709, 2.719, 4.766], [-0.011, -0.0, 4.77], [-1.587, 2.729, 4.768], [-7.912, -0.921, 5.404], [-4.68, -0.923, 5.388], [-6.293, 1.858, 5.392], [-1.57, 4.53, 5.449], [-3.142, 1.815, 5.442], [-6.296, -0.004, 7.547], [-6.29, 1.828, 7.398], [-3.143, 1.823, 7.403], [-0.019, 1.812, 7.415], [-1.562, 4.534, 7.41], [-4.711, -0.922, 7.399], [-4.709, 2.71, 7.991], [-3.133, 0.011, 7.958], [-1.585, 2.728, 8.049], [-7.867, 2.725, 8.014], [-4.496, -1.023, 10.657], [-4.749, 2.694, 9.876], [-1.639, 2.744, 9.926], [-7.849, 2.706, 9.874], [-3.137, 0.02, 9.818], [-1.581, 4.557, 10.557], [-3.19, 1.782, 10.71], [-6.321, 1.927, 10.68], [-6.045, 0.05, 11.032], [-0.185, 1.772, 11.305], [-5.214, 0.499, 13.091], [-3.631, 3.256, 12.867], [-2.303, 5.623, 12.775], [-7.836, 2.153, 13.257], [-3.109, 1.56, 14.617], [-7.22, 0.568, 15.072], [-5.697, 3.192, 15.206], [-8.554, -1.49, 14.975], [-2.145, 4.126, 15.269], [-4.889, 0.475, 16.022], [-7.859, 2.343, 16.966], [-4.096, 4.194, 17.578], [-2.58, 1.345, 17.536], [-7.01, -0.418, 17.803], [-5.508, 2.183, 17.864], [-1.766, 4.056, 18.373], [-4.775, 0.436, 19.464], [-8.898, -0.399, 19.997], [-7.401, 2.185, 20.064], [-3.949, 3.143, 20.268], [-2.444, 0.312, 20.257], [-6.538, -0.573, 20.912]]}, "structure_relaxed_in_r2scan": {"lattice_angstrom": [[0.0, 5.448, 0.0], [-7.864, -2.724, 0.0], [1.121, 3.556, 37.969]], "species": ["Cu", "Y", "Cu", "Y", "Cu", "Cu", "Cu", "Cu", "Y", "Y", "Y", "N", "N", "N", "N", "N", "Ga", "Ga", "Ga", "Ga", "Ga", "N", "N", "N", "N", "N", "Al", "Al", "Al", "Al", "Al", "N", "N", "N", "N", "N", "Ga", "Ga", "Ga", "Ga", "Ga", "N", "N", "N", "N", "N", "Al", "Al", "Al", "Al", "Al", "N", "N", "N", "N", "N", "Ga", "Ga", "Ga", "Ga", "Ga", "N", "N", "N", "N", "N", "Al", "Al", "Al", "Al", "Al", "N", "N", "N", "N", "N", "Ga", "Ga", "Ga", "Ga", "Ga", "Al", "N", "N", "N", "N", "N", "Al", "Al", "Al", "Al", "Ga", "N", "N", "N", "N", "Ga", "Ga", "Ga", "N", "Y", "Y", "Cu", "Cu", "Ga", "Cu", "Cu", "Y", "Cu", "Y", "Cu", "Cu", "Cu", "Y", "Y", "Cu", "Cu", "Cu", "Cu", "Y", "Y", "Cu", "Cu"], "cartesian_positions_angstrom": [[-2.88, 0.498, -16.302], [-5.482, 2.277, -15.574], [-6.85, -0.424, -15.502], [-2.007, 3.205, -15.525], [-0.588, 0.345, -15.351], [-4.5, -0.614, -14.675], [-2.623, 0.867, -13.933], [0.226, 3.993, -13.876], [0.083, 1.211, -12.663], [-5.017, 0.999, -12.292], [-2.713, 3.74, -12.31], [-4.674, 2.656, -10.629], [-1.562, 2.756, -10.544], [-7.868, -2.625, -10.531], [-3.189, -0.073, -10.591], [-6.288, 0.001, -10.592], [-3.103, 1.753, -9.875], [-1.525, 4.593, -9.829], [-4.751, -0.982, -9.869], [-7.862, -0.832, -9.798], [-6.343, 1.852, -9.866], [-3.141, 1.802, -7.907], [-4.726, -0.926, -7.904], [-1.569, 4.55, -7.883], [0.002, 1.835, -7.861], [-6.292, 1.818, -7.907], [-3.152, -0.008, -7.319], [-1.58, 2.728, -7.309], [-4.714, 2.713, -7.322], [-6.283, 0.004, -7.308], [0.004, 0.01, -7.305], [-6.286, 0.003, -5.422], [-3.148, -0.002, -5.429], [-4.717, 2.721, -5.431], [0.002, 0.001, -5.42], [-1.577, 2.725, -5.422], [-7.863, -0.904, -4.756], [-4.717, -0.912, -4.755], [-6.288, 1.817, -4.752], [-1.574, 4.542, -4.754], [-3.147, 1.813, -4.754], [-7.864, -0.908, -2.798], [-4.718, -0.908, -2.798], [-6.291, 1.816, -2.798], [-1.573, 4.54, -2.798], [-3.145, 1.816, -2.798], [-6.291, 0.0, -2.226], [-3.145, 0.0, -2.226], [-4.718, 2.724, -2.226], [0.0, 0.0, -2.226], [-1.573, 2.724, -2.226], [-6.291, 0.0, -0.334], [-3.145, 0.0, -0.334], [-4.718, 2.724, -0.334], [0.0, 0.0, -0.334], [-1.573, 2.724, -0.334], [-7.864, -0.908, 0.334], [-4.718, -0.908, 0.334], [-6.291, 1.816, 0.334], [-1.573, 4.54, 0.334], [-3.145, 1.816, 0.334], [-7.864, -0.908, 2.3], [-4.718, -0.908, 2.3], [-6.291, 1.816, 2.3], [-1.573, 4.54, 2.3], [-3.145, 1.816, 2.3], [-6.291, 0.0, 2.872], [-3.145, 0.0, 2.872], [-4.718, 2.724, 2.872], [0.0, 0.0, 2.872], [-1.573, 2.724, 2.872], [-6.293, -0.002, 4.757], [-3.151, -0.002, 4.76], [-4.722, 2.722, 4.76], [0.003, 0.004, 4.765], [-1.568, 2.722, 4.754], [-7.862, -0.9, 5.444], [-4.727, -0.91, 5.432], [-6.292, 1.807, 5.437], [-1.573, 4.536, 5.423], [-3.142, 1.819, 5.421], [-6.287, -0.012, 8.028], [-6.292, 1.798, 7.397], [-3.14, 1.819, 7.371], [-0.002, 1.832, 7.406], [-1.575, 4.537, 7.37], [-4.728, -0.917, 7.394], [-4.716, 2.706, 7.952], [-3.145, 0.003, 7.929], [-1.582, 2.731, 8.004], [-7.871, 2.732, 7.949], [-4.616, -0.993, 10.552], [-4.742, 2.677, 9.843], [-1.656, 2.758, 9.892], [-7.891, 2.725, 9.8], [-3.145, 0.012, 9.798], [-1.593, 4.576, 10.523], [-3.181, 1.783, 10.63], [-6.359, 1.853, 10.501], [-6.213, -0.005, 9.957], [-0.067, 1.833, 11.104], [-5.06, 0.626, 12.993], [-3.777, 3.392, 12.746], [-2.142, 5.734, 12.698], [-7.753, 1.996, 12.986], [-3.088, 1.645, 14.47], [-7.16, 0.556, 14.896], [-5.688, 3.258, 15.034], [-8.541, -1.5, 14.756], [-2.121, 4.161, 15.086], [-4.838, 0.495, 15.852], [-7.84, 2.398, 16.792], [-4.047, 4.22, 17.39], [-2.532, 1.352, 17.346], [-6.976, -0.371, 17.65], [-5.501, 2.228, 17.694], [-1.719, 4.046, 18.161], [-4.762, 0.48, 19.297], [-8.866, -0.382, 19.808], [-7.374, 2.217, 19.905], [-3.894, 3.159, 20.076], [-2.431, 0.326, 20.071], [-6.516, -0.56, 20.748]]}}, {"contact_face": "(112)", "contact_strains_percent": [3.1, 0.4], "area_angstrom2": 42.8, "formula": "Al20Cu18Ga24N44Y11", "electron_barrier_eV": 1.72, "hole_barrier_eV": 2.47, "interface_energy_J_per_m2": 0.63, "rough_electron_barrier_at_the_opposite_face_eV": 0.91, "k_mesh": [6, 4, 1], "largest_force_eV_per_angstrom": 0.096, "relaxation_settled": true, "thickest_mixed_layer_angstrom": 0.0, "contact_atoms": 29, "contact_atoms_over_3.6_angstrom_from_the_semiconductors": 19, "structure_from_the_learned_potential": {"lattice_angstrom": [[0.0, 5.448, 0.0], [-7.864, -2.724, 0.0], [1.483, 0.661, 35.447]], "species": ["Cu", "Y", "Cu", "Cu", "Cu", "Cu", "Cu", "Y", "Y", "Y", "N", "N", "N", "N", "N", "Ga", "Ga", "Ga", "Ga", "Ga", "N", "N", "N", "N", "N", "Al", "Al", "Al", "Al", "Al", "N", "N", "N", "N", "N", "Ga", "Ga", "Ga", "Ga", "Ga", "N", "N", "N", "N", "N", "Al", "Al", "Al", "Al", "Al", "N", "N", "N", "N", "N", "Ga", "Ga", "Ga", "Ga", "Ga", "N", "N", "N", "N", "N", "Al", "Al", "Al", "Al", "Al", "N", "N", "N", "N", "N", "Ga", "Ga", "Ga", "Ga", "Ga", "Al", "N", "N", "Al", "N", "N", "Al", "Al", "N", "Al", "N", "Ga", "N", "N", "Y", "Ga", "N", "Ga", "Ga", "Cu", "Cu", "Y", "Cu", "Y", "Cu", "Cu", "Y", "Cu", "Cu", "Y", "Cu", "Cu", "Y", "Cu", "Cu", "Y", "Cu"], "cartesian_positions_angstrom": [[-1.47, 3.29, -15.245], [-4.33, 2.714, -15.403], [-7.095, -0.682, -15.002], [-7.231, 2.153, -14.96], [-3.149, -0.492, -14.271], [-5.501, 0.706, -13.903], [-1.081, 0.951, -14.014], [-0.521, 3.797, -12.53], [-3.251, 1.439, -12.311], [-6.097, -1.726, -12.287], [-7.81, 2.652, -10.728], [-1.626, 2.751, -10.643], [-6.33, -0.093, -10.644], [-4.688, 2.73, -10.624], [-3.139, 0.124, -10.456], [-0.066, 1.764, -9.911], [-6.262, 1.728, -9.912], [-1.593, 4.588, -9.863], [-4.673, -0.875, -9.849], [-3.14, 1.922, -9.664], [-0.016, 1.8, -7.958], [-6.284, 1.802, -7.956], [-1.564, 4.539, -7.923], [-4.718, -0.911, -7.913], [-3.144, 1.843, -7.799], [-6.3, -0.008, -7.337], [-7.854, 2.717, -7.332], [-3.143, -0.009, -7.293], [-4.746, 2.732, -7.282], [-1.547, 2.736, -7.28], [-6.296, -0.0, -5.459], [-3.146, -0.005, -5.428], [-4.732, 2.726, -5.421], [0.002, 0.001, -5.455], [-1.562, 2.729, -5.42], [-7.857, -0.912, -4.748], [-4.725, -0.903, -4.747], [-6.299, 1.811, -4.748], [-1.567, 4.546, -4.744], [-3.146, 1.819, -4.75], [-7.864, -0.908, -2.798], [-4.718, -0.908, -2.798], [-6.291, 1.816, -2.798], [-1.573, 4.54, -2.798], [-3.145, 1.816, -2.798], [-6.291, 0.0, -2.226], [-3.145, 0.0, -2.226], [-4.718, 2.724, -2.226], [0.0, 0.0, -2.226], [-1.573, 2.724, -2.226], [-6.291, 0.0, -0.334], [-3.145, 0.0, -0.334], [-4.718, 2.724, -0.334], [0.0, 0.0, -0.334], [-1.573, 2.724, -0.334], [-7.864, -0.908, 0.334], [-4.718, -0.908, 0.334], [-6.291, 1.816, 0.334], [-1.573, 4.54, 0.334], [-3.145, 1.816, 0.334], [-7.864, -0.908, 2.3], [-4.718, -0.908, 2.3], [-6.291, 1.816, 2.3], [-1.573, 4.54, 2.3], [-3.145, 1.816, 2.3], [-6.291, 0.0, 2.872], [-3.145, 0.0, 2.872], [-4.718, 2.724, 2.872], [0.0, 0.0, 2.872], [-1.573, 2.724, 2.872], [-6.285, 0.001, 4.77], [-3.147, 0.002, 4.772], [-4.717, 2.727, 4.77], [-0.004, -0.003, 4.779], [-1.58, 2.729, 4.779], [-7.861, -0.899, 5.397], [-4.712, -0.91, 5.437], [-6.283, 1.816, 5.41], [-1.585, 4.544, 5.425], [-3.153, 1.812, 5.437], [0.008, 5.459, 7.85], [-6.294, 1.816, 7.396], [0.012, 1.823, 7.374], [-3.17, 0.009, 8.025], [-3.155, 1.812, 7.402], [-4.711, -0.914, 7.4], [-6.274, 0.0, 7.959], [-4.725, 2.724, 7.984], [-1.575, 4.551, 7.442], [-1.575, 2.709, 7.951], [-6.296, -0.024, 9.831], [-4.755, -0.956, 10.666], [-4.749, 2.705, 9.875], [-1.521, 2.634, 9.802], [-1.499, 4.538, 10.948], [-7.804, -1.079, 10.445], [-3.225, 0.031, 9.916], [-3.132, 1.866, 10.556], [-6.224, 1.726, 10.731], [-1.392, 1.84, 12.518], [-7.316, 0.71, 12.84], [-4.119, 0.687, 13.245], [-3.29, 3.426, 13.218], [-6.5, 3.4, 13.431], [-1.446, 5.078, 13.867], [-6.257, 0.834, 15.054], [-1.163, 2.489, 15.204], [-4.386, 2.526, 15.417], [-0.14, 5.214, 15.967], [-3.235, -0.395, 16.395], [-6.208, -1.298, 16.297], [-3.034, 2.341, 17.481], [-5.906, 1.394, 17.826], [-1.02, 3.879, 17.869], [-5.047, -1.342, 18.436], [-0.352, 1.177, 18.693], [-3.404, 0.586, 19.252]]}, "structure_relaxed_in_r2scan": {"lattice_angstrom": [[0.0, 5.448, 0.0], [-7.864, -2.724, 0.0], [1.471, 0.652, 35.453]], "species": ["Cu", "Y", "Cu", "Cu", "Cu", "Cu", "Cu", "Y", "Y", "Y", "N", "N", "N", "N", "N", "Ga", "Ga", "Ga", "Ga", "Ga", "N", "N", "N", "N", "N", "Al", "Al", "Al", "Al", "Al", "N", "N", "N", "N", "N", "Ga", "Ga", "Ga", "Ga", "Ga", "N", "N", "N", "N", "N", "Al", "Al", "Al", "Al", "Al", "N", "N", "N", "N", "N", "Ga", "Ga", "Ga", "Ga", "Ga", "N", "N", "N", "N", "N", "Al", "Al", "Al", "Al", "Al", "N", "N", "N", "N", "N", "Ga", "Ga", "Ga", "Ga", "Ga", "Al", "N", "N", "Al", "N", "N", "Al", "Al", "N", "Al", "N", "Ga", "N", "N", "Y", "Ga", "N", "Ga", "Ga", "Cu", "Cu", "Y", "Cu", "Y", "Cu", "Cu", "Y", "Cu", "Cu", "Y", "Cu", "Cu", "Y", "Cu", "Cu", "Y", "Cu"], "cartesian_positions_angstrom": [[-1.459, 3.308, -15.265], [-4.315, 2.757, -15.408], [-7.098, -0.656, -15.029], [-7.229, 2.171, -14.966], [-3.139, -0.478, -14.267], [-5.511, 0.751, -13.908], [-1.056, 0.979, -14.001], [-0.557, 3.812, -12.592], [-3.257, 1.436, -12.331], [-6.08, -1.709, -12.357], [-7.817, 2.656, -10.674], [-1.62, 2.746, -10.614], [-6.32, -0.09, -10.612], [-4.692, 2.723, -10.596], [-3.14, 0.12, -10.426], [-0.056, 1.767, -9.929], [-6.267, 1.735, -9.929], [-1.59, 4.578, -9.88], [-4.677, -0.887, -9.863], [-3.14, 1.915, -9.679], [-0.017, 1.8, -7.934], [-6.284, 1.801, -7.932], [-1.566, 4.539, -7.905], [-4.72, -0.913, -7.894], [-3.145, 1.843, -7.794], [-6.301, -0.01, -7.345], [-7.856, 2.716, -7.34], [-3.144, -0.009, -7.309], [-4.746, 2.731, -7.292], [-1.548, 2.736, -7.291], [-6.294, -0.003, -5.442], [-3.144, -0.005, -5.419], [-4.729, 2.724, -5.409], [0.003, -0.001, -5.439], [-1.563, 2.726, -5.409], [-7.857, -0.914, -4.756], [-4.723, -0.906, -4.756], [-6.298, 1.809, -4.756], [-1.568, 4.544, -4.754], [-3.146, 1.817, -4.759], [-7.864, -0.908, -2.798], [-4.718, -0.908, -2.798], [-6.291, 1.816, -2.798], [-1.573, 4.54, -2.798], [-3.145, 1.816, -2.798], [-6.291, 0.0, -2.226], [-3.145, 0.0, -2.226], [-4.718, 2.724, -2.226], [0.0, 0.0, -2.226], [-1.573, 2.724, -2.226], [-6.291, 0.0, -0.334], [-3.145, 0.0, -0.334], [-4.718, 2.724, -0.334], [0.0, 0.0, -0.334], [-1.573, 2.724, -0.334], [-7.864, -0.908, 0.334], [-4.718, -0.908, 0.334], [-6.291, 1.816, 0.334], [-1.573, 4.54, 0.334], [-3.145, 1.816, 0.334], [-7.864, -0.908, 2.3], [-4.718, -0.908, 2.3], [-6.291, 1.816, 2.3], [-1.573, 4.54, 2.3], [-3.145, 1.816, 2.3], [-6.291, 0.0, 2.872], [-3.145, 0.0, 2.872], [-4.718, 2.724, 2.872], [0.0, 0.0, 2.872], [-1.573, 2.724, 2.872], [-6.28, 0.001, 4.76], [-3.143, -0.002, 4.762], [-4.717, 2.721, 4.76], [-0.0, -0.003, 4.763], [-1.574, 2.727, 4.767], [-7.856, -0.905, 5.408], [-4.711, -0.915, 5.436], [-6.287, 1.816, 5.426], [-1.576, 4.544, 5.434], [-3.149, 1.811, 5.437], [0.007, 5.465, 7.918], [-6.292, 1.818, 7.394], [0.015, 1.821, 7.36], [-3.167, -0.0, 8.019], [-3.153, 1.808, 7.387], [-4.713, -0.922, 7.386], [-6.274, -0.005, 7.968], [-4.718, 2.718, 7.998], [-1.573, 4.547, 7.416], [-1.569, 2.707, 7.952], [-6.296, -0.04, 9.836], [-4.751, -0.981, 10.719], [-4.747, 2.686, 9.887], [-1.518, 2.629, 9.796], [-1.506, 4.532, 10.953], [-7.808, -1.083, 10.469], [-3.225, -0.004, 9.892], [-3.119, 1.83, 10.571], [-6.238, 1.714, 10.719], [-1.431, 1.824, 12.51], [-7.342, 0.714, 12.853], [-4.158, 0.697, 13.272], [-3.317, 3.437, 13.203], [-6.54, 3.405, 13.445], [-1.475, 5.078, 13.875], [-6.282, 0.826, 15.068], [-1.176, 2.498, 15.204], [-4.396, 2.518, 15.429], [-0.164, 5.228, 15.969], [-3.252, -0.378, 16.401], [-6.232, -1.293, 16.314], [-3.033, 2.351, 17.478], [-5.923, 1.423, 17.838], [-1.027, 3.903, 17.862], [-5.068, -1.312, 18.438], [-0.36, 1.215, 18.693], [-3.418, 0.616, 19.257]]}}], "notes_on_the_results": {"notes": ["in 1 of its 4 cells the two crystals have mixed, so the interface isn't abrupt: the barrier there is that of the mixed layer found, and not of the contact's own crystal and face, and the interface energy includes the heat of that reaction, as far as this thin cell and short search let it go", "the search could add or remove atoms at the chemical potentials given, as if from a reservoir, and the interface energy includes what that gained; had the two crystals been their only source, with pure elements left over or the alloy's proportions shifted, the same cells would give 0.72 J/m², or less if those elements reacted in turn"]}, "run_times": ["structure search with the learned potential PET-MAD, 8 runs (114 to 175 atoms): 657 to 1,100 s each on 16 vCPUs (AMD EPYC).", "r²SCAN relaxation in our DFT code, 4 runs (117 to 175 atoms): 220 to 655 s each on 16 vCPUs (AMD EPYC, Intel Xeon).", "r²SCAN single point in our DFT code (175 atoms): 1,823 s on 16 vCPUs (Intel Xeon).", "r²SCAN single point in our DFT code, 3 runs (117 to 126 atoms): 145 to 211 s each on 16 vCPUs (AMD EPYC, Intel Xeon)."]}